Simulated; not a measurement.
{"formula": "Mg3(AsO4)2", "space_group": "I-4", "property": "effective masses", "method": {"name": "r²SCAN without spin–orbit coupling or phonons, as the bare bands' conductivity masses, averaged over each edge's carriers at 300 K", "program": "The DFT code and BoltzTraP2 26.3.1", "known_error": "We have no test on bands as narrow as its holes', whose masses depend strongly on the functional, and whose real carriers often hop as small polarons, while in our tests the electrons' masses of 12 semiconductors were 8% off HSE06's."}, "notes": ["A carrier's mass is the harmonic mean over directions.", "The distance to the next band is the least at one k-point, among the states within 0.1 eV of the edge.", "Values are capped at 50 mₑ. A heavier mass is only rough, and the interpolation's noise can make it far too light.", "Coordinates of k are in the reciprocal axes of the conventional cell.", "The remaining notes are on the crystal's structure and ground state.", "The gap in r²SCAN is typically 20 to 30% too narrow, by our tests."], "caution": "The crystal's structure or ground state is in some doubt; see the notes after the results.", "structure": {"cell": {"a": 6.799, "c": 18.843}, "sites": [["Mg", "2a", 0, 0, 0], ["Mg", "4e", 0, 0, 0.2712], ["Mg", "4f", 0, 0.5, 0.0224], ["Mg", "8g", 0.2437, 0.247, 0.374], ["As", "2b", 0, 0, 0.5], ["As", "2c", 0, 0.5, 0.25], ["As", "8g", 0.1541, 0.7519, 0.8744], ["O", "8g", 0.0064, 0.2769, 0.9456], ["O", "8g", 0.0101, 0.2034, 0.8096], ["O", "8g", 0.0414, 0.2705, 0.0976], ["O", "8g", 0.0479, 0.2191, 0.644], ["O", "8g", 0.051, 0.2923, 0.2951], ["O", "8g", 0.0598, 0.2096, 0.4569]], "relaxed_in": "r²SCAN", "starting_structure": "a calculated one from the Materials Project"}, "values": {"electron_mass_mₑ": 0.44, "electron_masses_by_direction_mₑ": {"in the ab plane": 0.42, "along c": 0.48}, "electron_density_of_states_mass_mₑ": 0.43, "effective_density_of_conduction_states_at_300_K_per_cm3": 7.1e+18, "conduction_bottom_at": "Γ", "distance_to_the_next_conduction_band_eV": 1.32, "hole_mass_mₑ": 8.1, "hole_masses_by_direction_mₑ": {"in the ab plane": 5.4, "along c": "over 50"}, "hole_density_of_states_mass_mₑ": 12, "effective_density_of_valence_states_at_300_K_per_cm3": 1.1e+21, "valence_top_at": "zone-boundary point k = (0.5, 0.5, 0)", "distance_to_the_next_valence_band_eV": 0.0}, "ground_state": {"method": "r²SCAN", "program": "dft", "energy_above_hull_meV_per_atom": 0, "magnetic_order": "none"}, "notes_on_the_results": {"notes": ["Holes, whose edge lies at the zone-boundary point k = (0.5, 0.5, 0): 5.43 mₑ in the ab plane and 560 along c, with a harmonic mean of 8.11. Their density-of-states mass, with all bands and valleys, is 12.3 mₑ. Two bands meet at the edge, to within 5 meV.", "The remaining notes are on the crystal's structure and ground state.", "Only estimates put some other structures of this formula higher, so one may still be lower. They rest partly on a stored DFT result in the DFT code's r²SCAN+D3, shifted by a fit to the scale of the DFT code's r²SCAN, and partly on structures that a learned potential relaxed, and DFT didn't."]}, "run_times": {"this_property": ["r²SCAN single point with band energies, 5 runs (39 atoms, 32 k-points): from 15 s (bands at 26 k-points) to 4.3 min (bands at 320 k-points) on 16 vCPUs, summing to 12 min.", "BoltzTraP2, band interpolation and Boltzmann transport (39 atoms, 10 bands, 216 irreducible k-points): 5 s on 4 vCPUs (AMD EPYC).", "Together these used 3.3 vCPU-hours."]}}